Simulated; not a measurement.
{"material": "amorphous Ge₂₃As₁₈Se₄₁Te₁₈", "nominal_atomic_percent": {"As": 18.0, "Ge": 23.0, "Se": 41.0, "Te": 18.0}, "how_its_cells_were_made": "A learned potential (a NEP) cooled 6 melts of about 100 atoms (starting temperature 1200 K) at 0.7 K/ps, under 0.3 GPa, and another, PET-MAD, annealed them. VASP, in r²SCAN+rVV10 without spin, then relaxed each glass's atoms and volume at 0 K. The melts were cooled under a load, which was chosen to bring six trial glasses near their measured densities. So fast a quench leaves more disorder than a real glass has, and the composition may really crystallise or unmix.", "cell": "Number 2 of 6. One cell's values scatter about the glass's.", "atoms_in_the_cell": {"As": 18, "Ge": 23, "Se": 41, "Te": 18}, "structure": {"method": "A learned potential's quench, last relaxed in r²SCAN+rVV10 by our DFT code.", "cubic_cell_side_angstrom": 14.61, "positions_angstrom": {"As": [[9.23, 5.59, 12.79], [10.36, 7.26, 14.26], [11.02, 5.37, 11.1], [12.51, 8.47, 1.92], [9.14, 2.59, 6.09], [7.67, 9.09, 13.04], [7.83, 4.27, 9.66], [2.21, 5.36, 10.76], [8.01, 9.31, 8.38], [12.86, 12.11, 4.48], [11.73, 12.44, 2.3], [3.98, 13.45, 1.2], [10.16, 4.74, 6.96], [13.45, 8.48, 4.21], [0.87, 6.98, 12.11], [7.29, 12.8, 6.56], [0.1, 10.57, 3.57], [1.47, 4.75, 14.35]], "Ge": [[14.27, 3.93, 7.42], [10.57, 1.39, 0.93], [0.64, 7.39, 8.48], [8.45, 4.54, 2.7], [13.05, 13.42, 10.69], [2.18, 4.86, 4.91], [7.54, 2.43, 8.03], [10.26, 12.28, 8.78], [5.79, 9.05, 4.93], [6.25, 13.57, 0.37], [5.26, 0.36, 8.76], [14.33, 1.12, 8.91], [1.38, 0.03, 3.54], [2.05, 3.69, 2.67], [8.33, 6.81, 3.64], [4.9, 0.75, 12.45], [11.92, 5.45, 0.3], [4.54, 7.93, 12.79], [4.15, 14.48, 5.69], [7.33, 2.43, 14.37], [13.31, 14.23, 1.9], [2.45, 8.01, 6.02], [5.46, 10.31, 1.19]], "Se": [[4.47, 13.03, 7.72], [6.18, 6.7, 4.72], [8.26, 5.87, 7.89], [13.53, 5.79, 8.82], [0.29, 3.13, 1.08], [14.02, 0.91, 11.28], [3.66, 0.5, 10.48], [7.46, 11.64, 1.08], [7.92, 7.22, 11.57], [5.25, 2.33, 7.36], [9.43, 1.81, 13.51], [2.1, 13.11, 5.16], [9.99, 3.37, 10.1], [3.51, 4.67, 1.0], [8.2, 11.35, 9.58], [1.47, 2.64, 8.33], [0.52, 9.15, 6.88], [5.95, 2.89, 12.51], [14.11, 10.14, 1.26], [14.34, 4.56, 5.18], [5.74, 9.85, 11.86], [6.75, 1.0, 1.54], [12.58, 2.29, 7.79], [8.53, 8.69, 2.36], [6.56, 13.68, 12.64], [0.85, 13.32, 1.57], [12.62, 0.81, 14.57], [0.91, 8.7, 10.41], [4.53, 10.27, 3.34], [6.48, 13.76, 4.61], [3.13, 1.57, 3.23], [13.43, 12.08, 12.69], [2.52, 6.21, 7.62], [7.15, 4.57, 0.74], [7.58, 0.42, 9.34], [13.69, 6.39, 1.53], [2.27, 7.17, 3.87], [10.75, 13.95, 10.4], [2.32, 8.12, 13.63], [4.23, 9.45, 6.67], [13.83, 1.03, 3.77]], "Te": [[8.01, 10.22, 5.77], [9.84, 14.25, 2.75], [3.44, 11.25, 14.52], [9.97, 13.34, 6.41], [12.62, 4.13, 12.79], [12.05, 8.33, 12.57], [11.22, 10.96, 13.06], [4.66, 6.16, 10.95], [6.14, 7.88, 0.39], [7.15, 3.19, 4.51], [10.54, 6.51, 5.03], [10.98, 3.72, 2.29], [10.38, 8.28, 8.64], [14.28, 13.18, 8.34], [12.09, 10.45, 9.05], [1.91, 3.25, 12.24], [11.48, 9.97, 5.09], [2.97, 0.56, 14.14]]}}, "density": {"method": "The volume that VASP's r²SCAN+rVV10 gave after the learned potential's quench.", "known_error": "It was about 4% under the measured density in 32 chalcogenide glasses and films.", "g_per_cm3": 4.55}, "thermal_conductivity": {"method": "Calculated by the harmonic theory of Allen and Feldman, in r²SCAN+rVV10 without spin, by our plane-wave PAW DFT code. That relaxed the cell's atoms again at its volume, to 0.003 eV/Å, and found its force constants by perturbation theory, at 300 eV and Γ. They were interpolated to 4×4×4 wavevectors, with the long-ranged forces of the Born charges. A mode's diffusivity sums its couplings to the others by the heat flux, and we gave that sum's delta function a Gaussian's standard deviation of 0.38 meV, which is four spacings of the lower half of the modes. The modes have Bose–Einstein statistics, and the structure is frozen at every temperature. Anharmonicity, the long free paths of sound waves, any electrons' heat and a film's interfaces are left out.", "known_error": "It usually reads low, and it failed its check on changes. For about 35 chalcogenide glasses and films at room temperature, it gave a median of about 0.75 of the measured value, and 0.6 to 1.15 for eight in ten. Most bulk selenides read about 0.7, as did Ge₂Sb₂Te₅, the best-measured film, while one laboratory's films and two Te-rich glasses mostly read high. It followed the changes among bulk Ge–Ga–Se glasses, but among like tellurides it did worse than assuming none. Other temperatures are unchecked, and many such glasses soften or crystallise below 600 K.", "at_300_k_w_per_m_k": 0.13, "along_x_y_and_z_at_300_k_w_per_m_k": [0.112, 0.146, 0.132], "by_temperature_w_per_m_k": {"100 K": 0.119, "150 K": 0.125, "200 K": 0.128, "250 K": 0.129, "300 K": 0.13, "400 K": 0.131, "500 K": 0.131, "600 K": 0.132}}, "dielectric_response": {"method": "Perturbation theory in r²SCAN+rVV10 by our DFT code, on one shifted k-point, with the ions' part from the harmonic modes at Γ. One soft mode can dominate that part in a cell.", "known_error": "These weren't checked against measurements, and defect levels in a quenched cell's gap can inflate them. In 99 chalcogenide cells the electronic constant was a median 6% above that of a method in VASP, and the static one 9%.", "electronic_dielectric_constant": 8.81, "static_dielectric_constant": 12.4, "mean_born_charges_e": {"As": 0.87, "Ge": 2.3, "Se": -1.46, "Te": -0.47}}, "run_times": ["r²SCAN+rVV10 relaxation, perturbation theory with a field and Allen–Feldman sums in our DFT code (100 atoms): 1,115 s on 16 vCPUs (AMD EPYC)."]}